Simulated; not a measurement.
{"property": "binding energies and charge levels of a defect pair", "host": "4H-SiC", "formula": "SiC", "space_group": "P6_3mc", "defect": "Ga on a site of Si next to a vacancy of Si", "symbol": "Ga_Si–v_Si", "method": "The defects' values and the gaps are calculated by DFT, and not measured. The main ones are the hybrid HSE06's, with r²SCAN's beside them where those were obtained. The program is the DFT code (and for some runs version 0.2.0), a plane-wave PAW code, at 420 eV, with one mean-value k-point in each supercell. In every functional the cell is held at r²SCAN's lattice, and the host's sites and the distances between them are r²SCAN's. At each charge r²SCAN relaxed many starts in the small cell (sites, bonds made or broken, spins and random moves), and the best of those in the main cell. HSE06 then relaxed the best few at the charges that might be stable, with further starts where a carrier might settle on one atom. In the main cell the lowest states' energies add r²SCAN's change from that k-point to a 2×2×2 mesh. Charged cells have Kumagai and Oba's correction (Phys. Rev. B 89, 195205), by our own code, with the static permittivity. Band edges are the perfect crystal's in the same functional, a hybrid's from a coarse mesh plus r²SCAN's change to a fine one, and they aren't shifted to the measured gap. As a check of the size, r²SCAN's lowest structures were relaxed again in the large cell. There is no spin–orbit coupling, dispersion term or vibrational energy. Each run's spin is collinear and fixed. Open shells with no net spin were tried only on dangling bonds in a covalent crystal, or where some moments had turned over by themselves. Holes on separate anions were mostly tried only with parallel spins, so their net spin is undecided.", "known_error": "Against 60 measured levels of pairs, most of them in Si and none a deep one in an oxide, this method's HSE06 missed by 0.09 eV on average and by at most 0.42, so close levels or spins may be in the wrong order, and 14 of the 60 came out metastable or at or beyond a band's edge. Against 18 measured binding energies HSE06 missed by 0.21 eV on average and by at most 0.74, nearly always binding too strongly. Other functionals' values weren't checked against measurements. Levels in wide-gap oxides and nitrides are probably less sure, since they move with the share of exact exchange. The large cell moved about 95% of r²SCAN's levels and bindings by 0.09 eV or less, though it tends to move a layered host's further. Searching 61 defects again, with three times the random moves, found a lower state in HSE06 for 5 of them, by 0.2 to 0.5 eV, and at 7 of 183 stable charges.", "definitions": "The two parts are nearest neighbours of their kinds of site, and an interstitial lies beside its partner or on an atom beside it. A binding energy is the separate parts' energy less the pair's, so it's positive where they attract. At a fixed charge the parts share it in the cheapest way that their counted states allow, which may leave a hole (h⁺) or an electron (e⁻) to the crystal. At a given Fermi level each has its own stable charge, and electrons come and go at that level. A neutral defect is the lowest of its neutral state and its charged ones with their carriers given to the crystal, at the band's edge or self-trapped. Each charge has the lowest sites, shape and spin that were found for it, so a level may join states on unlike sites. Levels are thermodynamic. Stable charges, structures and unlabelled values are HSE06's. A level at or just beyond an edge is of a localised state, and may lie inside the real gap, above all where HSE06's is too narrow. Another functional's values are for the same charges, from its own valence band, and may lie outside its own gap. They're left out where no such state was obtained in it, or its lowest isn't counted. A state isn't counted if a carrier has over 30% of its weight spread on the far half of the atoms, so shallow, hydrogen-like levels are missing, and such a donor or acceptor shows as charged across the gap. Nor is one in which the host breaks down at an extreme charge, by joining its anions with more holes than the parts bring or by further atoms leaving their sites, though most that have a milder charge's shape do count, as do most pairs with v_O at +2. Such states weren't searched in full. A state's energy is its cell's less the perfect cell's, with its electrons exchanged at the valence band's top and no reservoir for its atoms. Its nearest atoms are in Å from its middle. An atom's moment is the spin in its share of the cell, which can be a neighbour's dangling bond's. A small v is a vacancy.", "notes_with_values_in_HSE06_unless_they_name_another_method": ["Some of these results are doubtful; see the notes after them."], "band_gap_eV": {"HSE06": 3.14, "r2SCAN": 2.6}, "binding_energies": {"at_fixed_charge": [{"reaction": "Ga_Si(0) + v_Si(0) → Ga_Si–v_Si(0)", "binding_eV": {"HSE06": 0.36, "r2SCAN": 0.18}}, {"reaction": "Ga_Si(-1) + v_Si(0) → Ga_Si–v_Si(-1)", "binding_eV": {"HSE06": -0.15, "r2SCAN": -0.14, "r2SCAN_in_the_large_cell": -0.15}}, {"reaction": "Ga_Si(-1) + v_Si(-1) → Ga_Si–v_Si(-2)", "binding_eV": {"HSE06": -0.56, "r2SCAN": -0.56, "r2SCAN_in_the_large_cell": -0.54}}, {"reaction": "Ga_Si(-1) + v_Si(-2) → Ga_Si–v_Si(-3)", "binding_eV": {"HSE06": -0.81, "r2SCAN": -0.83, "r2SCAN_in_the_large_cell": -0.81}}, {"reaction": "Ga_Si(-1) + v_Si(-3) → Ga_Si–v_Si(-4)", "binding_eV": {"HSE06": -1.15, "r2SCAN": -1.17, "r2SCAN_in_the_large_cell": -1.15}}], "by_fermi_level_in_HSE06": [{"fermi_level": "the valence band's top", "reaction": "Ga_Si(0) + v_Si(0) → Ga_Si–v_Si(0)", "doubt": "Undecided, since in HSE06 it would move by -0.7 eV with the rearranged states that aren't counted.", "binding_eV": {"HSE06": 0.36}}, {"fermi_level": "mid-gap", "reaction": "Ga_Si(-1) + v_Si(-1) → Ga_Si–v_Si(-1) + e⁻", "binding_eV": {"HSE06": -0.42}}, {"fermi_level": "the conduction band's bottom", "reaction": "Ga_Si(-1) + v_Si(-4) → Ga_Si–v_Si(-4) + e⁻", "binding_eV": {"HSE06": -1.18}}], "between_neutral_defects_in_HSE06": {"binding_eV": {"HSE06": 0.36}, "with_their_carriers_in_the_crystal": []}}, "stable_charges_in_HSE06": [0, -1, -2, -3, -4], "charge_transition_levels": [{"transition": "(0/-1)", "above_valence_band_eV": {"HSE06": 0.73, "r2SCAN": 0.43, "r2SCAN_in_the_large_cell": 0.46}, "below_conduction_band_in_HSE06_eV": 2.41}, {"transition": "(-1/-2)", "above_valence_band_eV": {"HSE06": 1.71, "r2SCAN": 1.33, "r2SCAN_in_the_large_cell": 1.29}, "below_conduction_band_in_HSE06_eV": 1.43}, {"transition": "(-2/-3)", "above_valence_band_eV": {"HSE06": 2.68, "r2SCAN": 2.29, "r2SCAN_in_the_large_cell": 2.29}, "below_conduction_band_in_HSE06_eV": 0.46}, {"transition": "(-3/-4)", "above_valence_band_eV": {"HSE06": 3.03, "r2SCAN": 2.69, "r2SCAN_in_the_large_cell": 2.69}, "below_conduction_band_in_HSE06_eV": 0.11}], "levels_at_or_just_beyond_an_edge_in_HSE06": [{"transition": "(+1/0)", "above_valence_band_eV": {"HSE06": -0.09, "r2SCAN": -0.28, "r2SCAN_in_the_large_cell": -0.27}, "below_conduction_band_in_HSE06_eV": 3.23}], "parts_alone": {"Ga_Si": {"stable_charges_in_HSE06": [0, -1], "charge_transition_levels": [{"transition": "(0/-1)", "above_valence_band_eV": {"HSE06": 0.23, "r2SCAN": 0.11}, "below_conduction_band_in_HSE06_eV": 2.91}]}, "v_Si": {"stable_charges_in_HSE06": [0, -1, -2, -3, -4], "charge_transition_levels": [{"transition": "(0/-1)", "above_valence_band_eV": {"HSE06": 1.3, "r2SCAN": 0.9, "r2SCAN_in_the_large_cell": 0.9}, "below_conduction_band_in_HSE06_eV": 1.84}, {"transition": "(-1/-2)", "above_valence_band_eV": {"HSE06": 2.42, "r2SCAN": 2.03, "r2SCAN_in_the_large_cell": 2.03}, "below_conduction_band_in_HSE06_eV": 0.72}, {"transition": "(-2/-3)", "above_valence_band_eV": {"HSE06": 2.69, "r2SCAN": 2.34, "r2SCAN_in_the_large_cell": 2.35}, "below_conduction_band_in_HSE06_eV": 0.45}, {"transition": "(-3/-4)", "above_valence_band_eV": {"HSE06": 3.11, "r2SCAN": 2.77, "r2SCAN_in_the_large_cell": 2.73}, "below_conduction_band_in_HSE06_eV": 0.03}], "levels_at_or_just_beyond_an_edge_in_HSE06": [{"transition": "(+1/0)", "above_valence_band_eV": {"HSE06": 0.0, "r2SCAN": -0.17}, "below_conduction_band_in_HSE06_eV": 3.14}]}}, "states": [{"method": "HSE06, with r²SCAN's change to the finer mesh in its energy", "charge": 1, "stable_for_fermi_levels_eV": null, "net_spin_μB": 0, "structure": "One Ga lies on a 4-fold site of Si, with 4 C at 1.96 to 2.02 Å. A 4-fold site of Si is empty, 3.08 Å from the Ga.", "energy_eV": {"HSE06": -2499.886}, "of_which_Kumagai_Oba_correction_eV": 0.027}, {"method": "HSE06, with r²SCAN's change to the finer mesh in its energy", "charge": 0, "stable_for_fermi_levels_eV": [0.0, 0.73], "net_spin_μB": 1, "structure": "One Ga lies on a 4-fold site of Si, with 4 C at 1.95 to 2.04 Å. A 4-fold site of Si is empty, 3.07 Å from the Ga. Its largest moments, in μB, are 0.70 on C, 0.68 on C and -0.59 on C. With opposed moments it may be a broken-symmetry stand-in, in which case the true spin state and the gaps to other spins may differ.", "energy_eV": {"HSE06": -2499.971}, "of_which_Kumagai_Oba_correction_eV": 0, "nearest_atoms": ["Ga -1.53 0.03 0.02", "C -0.19 -1.12 -0.80", "C -1.55 1.86 -0.69", "C -1.55 -0.03 2.00", "C -3.16 -0.98 -0.70", "C 3.21 -1.00 -0.71", "C 1.53 1.95 -0.73", "C 1.53 -0.04 2.08"], "next_state_found": {"method": "HSE06, with r²SCAN's change to the finer mesh in its energy", "higher_by_eV": {"HSE06": 0.09}, "net_spin_μB": 1, "structure": "One Ga lies on a 4-fold site of Si, with 4 C at 1.95 to 2.04 Å. A 4-fold site of Si is empty, 3.09 Å from the Ga. Its largest moments, in μB, are 0.69 on C, 0.67 on C and -0.59 on C. With opposed moments it may be a broken-symmetry stand-in, in which case the true spin state and the gaps to other spins may differ."}}, {"method": "HSE06, with r²SCAN's change to the finer mesh in its energy", "charge": -1, "stable_for_fermi_levels_eV": [0.73, 1.71], "net_spin_μB": 2, "structure": "One Ga lies on a 4-fold site of Si, with 4 C at 1.96 to 2.03 Å. A 4-fold site of Si is empty, 3.03 Å from the Ga. Its largest moments, in μB, are 0.73 on C, 0.73 on C, 0.69 on C and -0.58 on C. With opposed moments it may be a broken-symmetry stand-in, in which case the true spin state and the gaps to other spins may differ.", "energy_eV": {"HSE06": -2499.239}, "of_which_Kumagai_Oba_correction_eV": 0.275, "nearest_atoms": ["Ga -0.77 1.31 0.01", "C 0.89 0.57 -0.75", "C -2.41 0.41 -0.68", "C -0.77 1.36 2.00", "C -0.77 3.22 -0.67", "C 2.43 -2.25 -0.70", "C 0.77 -1.31 2.10", "C -0.96 -2.30 -0.71"], "next_state_found": {"method": "HSE06, with r²SCAN's change to the finer mesh in its energy", "higher_by_eV": {"HSE06": 0.02}, "net_spin_μB": 0, "structure": "One Ga lies on a 4-fold site of Si, with 4 C at 1.95 to 2.02 Å. A 4-fold site of Si is empty, 3.07 Å from the Ga. Its largest moments, in μB, are 0.70 on C, -0.69 on C, -0.69 on C and 0.69 on C. With opposed moments it may be a broken-symmetry stand-in, in which case the true spin state and the gaps to other spins may differ."}}, {"method": "HSE06, with r²SCAN's change to the finer mesh in its energy", "charge": -2, "stable_for_fermi_levels_eV": [1.71, 2.68], "net_spin_μB": 3, "structure": "One Ga lies on a 4-fold site of Si, with 4 C at 1.94 to 2.03 Å. A 4-fold site of Si is empty, 3.04 Å from the Ga. Its largest moments, in μB, are 0.67 on C, 0.60 on C, 0.60 on C and 0.53 on C.", "energy_eV": {"HSE06": -2497.526}, "of_which_Kumagai_Oba_correction_eV": 0.871, "nearest_atoms": ["Ga -0.76 1.31 0.01", "C 0.87 0.56 -0.73", "C -2.41 0.41 -0.67", "C -0.77 1.35 2.01", "C 2.41 -2.25 -0.68", "C -0.77 3.22 -0.67", "C -0.92 -2.28 -0.69", "C 0.77 -1.31 2.05"], "next_state_found": {"method": "HSE06, with r²SCAN's change to the finer mesh in its energy", "higher_by_eV": {"HSE06": 0.14}, "net_spin_μB": 1, "structure": "One Ga lies on a 4-fold site of Si, with 4 C at 1.95 to 2.03 Å. A 4-fold site of Si is empty, 3.04 Å from the Ga. Its largest moments, in μB, are -0.72 on C, 0.54 on C, 0.53 on C and 0.46 on C. With opposed moments it may be a broken-symmetry stand-in, in which case the true spin state and the gaps to other spins may differ."}}, {"method": "HSE06, with r²SCAN's change to the finer mesh in its energy", "charge": -3, "stable_for_fermi_levels_eV": [2.68, 3.03], "net_spin_μB": 2, "structure": "One Ga lies on a 4-fold site of Si, with 4 C at 1.94 to 2.02 Å. A 4-fold site of Si is empty, 3.05 Å from the Ga. Its largest moments, in μB, are 0.70 on C, 0.67 on C and 0.12 on C.", "energy_eV": {"HSE06": -2494.85}, "of_which_Kumagai_Oba_correction_eV": 1.774, "nearest_atoms": ["Ga 0.00 -0.87 -1.25", "C 0.00 -1.08 0.68", "C 0.00 0.99 -1.94", "C 1.63 -1.84 -1.94", "C -1.63 -1.84 -1.94", "C 0.02 0.86 3.29", "C -1.66 1.84 0.54", "C 1.71 1.86 0.54"], "next_state_found": {"method": "HSE06, with r²SCAN's change to the finer mesh in its energy", "higher_by_eV": {"HSE06": 0.02}, "net_spin_μB": 2, "structure": "One Ga lies on a 4-fold site of Si, with 4 C at 1.94 to 2.04 Å. A 4-fold site of Si is empty, 3.03 Å from the Ga. Its largest moments, in μB, are 0.70 on C, 0.67 on C and 0.16 on C."}}, {"method": "HSE06, with r²SCAN's change to the finer mesh in its energy", "charge": -4, "stable_for_fermi_levels_eV": [3.03, 3.14], "net_spin_μB": 1, "structure": "One Ga lies on a 4-fold site of Si, with 4 C at 1.93 to 2.04 Å. A 4-fold site of Si is empty, 3.03 Å from the Ga. Its largest moments, in μB, are 0.71 on C.", "energy_eV": {"HSE06": -2491.824}, "of_which_Kumagai_Oba_correction_eV": 2.989, "nearest_atoms": ["Ga -0.77 -1.30 0.01", "C 0.87 -0.60 -0.75", "C -2.42 -0.41 -0.68", "C -0.77 -1.36 2.00", "C -0.77 -3.23 -0.67", "C 0.77 1.29 2.07", "C 2.48 2.27 -0.71", "C -0.94 2.27 -0.71"], "next_state_found": {"method": "HSE06, with r²SCAN's change to the finer mesh in its energy", "higher_by_eV": {"HSE06": 0.06}, "net_spin_μB": 1, "structure": "One Ga lies on a 4-fold site of Si, with 4 C at 1.94 to 2.05 Å. A 4-fold site of Si is empty, 3.04 Å from the Ga. Its largest moments, in μB, are 0.70 on C."}}, {"method": "HSE06, with r²SCAN's change to the finer mesh in its energy", "charge": -5, "stable_for_fermi_levels_eV": null, "net_spin_μB": 0, "structure": "One Ga lies on a 4-fold site of Si, with 4 C at 1.90 to 2.07 Å. A 4-fold site of Si is empty, 3.01 Å from the Ga.", "energy_eV": {"HSE06": -2487.982}, "of_which_Kumagai_Oba_correction_eV": 4.596}], "search": {"charges_tried": [-5, -4, -3, -2, -1, 0, 1, 2, 3], "r2SCAN_relaxations_in_the_small_cell": 484, "r2SCAN_relaxations_in_the_main_cell": 105, "HSE06_relaxations": 27}, "host_crystal": {"lattice": "relaxed in r²SCAN", "primitive_cell_Å": ["3.0775 0.0000 0.0000", "-1.5388 2.6652 0.0000", "0.0000 0.0000 10.0765"], "atoms_Å": ["Si 0.0000 0.0000 10.0762", "Si 0.0000 0.0000 5.0380", "Si 0.0000 1.7768 2.5194", "Si 1.5388 0.8884 7.5577", "C 0.0000 0.0000 1.8885", "C 0.0000 0.0000 6.9268", "C 0.0000 1.7768 4.4143", "C 1.5388 0.8884 9.4526"], "static_permittivity_in_r2SCAN_xx_yy_zz": [9.7, 9.7, 10.4], "supercells": {"small": {"atoms": 96, "nearest_image_Å": 10.7}, "main": {"atoms": 160, "nearest_image_Å": 12.3, "matrix": [[0, 4, 0], [2, -1, -1], [-5, -2, 0]], "k_point": [0.188, 0.145, 0.25]}, "large": {"atoms": 320, "nearest_image_Å": 15.9}}}, "notes_on_the_results": {"notes_with_values_in_HSE06_unless_they_name_another_method": ["Ga_Si–v_Si(+1) is metastable: in r²SCAN the same atoms are 4.45 eV lower as another defect, which isn't counted and wasn't itself searched. There: One C lies 0.45 Å from a 4-fold site of Si, with 3 C at 1.53 Å. One Ga lies on a 4-fold site of Si, with 3 C at 1.97 to 1.98 Å. A 4-fold site of C is empty, 2.34 Å from the C and 1.85 Å from the Ga. Those two atoms are 3.47 Å apart.", "Ga_Si–v_Si(+1) has another spin within 0.1 eV, so its spin is undecided.", "Ga_Si–v_Si(0) is metastable: in r²SCAN the same atoms are 2.85 eV lower as another defect, which isn't counted and wasn't itself searched. There: One C lies 0.46 Å from a 4-fold site of Si, with 3 C at 1.58 Å. One Ga lies on a 4-fold site of Si, with 3 C at 1.98 to 1.99 Å. A 4-fold site of C is empty, 2.34 Å from the C and 1.83 Å from the Ga. Those two atoms are 3.45 Å apart. Its largest moments, in μB, are 0.60 on C.", "Ga_Si–v_Si(-1) is metastable: in r²SCAN the same atoms are 0.93 eV lower as another defect, which isn't counted and wasn't itself searched. There: One C lies 0.60 Å from a 4-fold site of Si, with 3 C at 1.59 to 1.60 Å. One Ga lies on a 4-fold site of Si, with 3 C at 1.98 to 1.99 Å. A 4-fold site of C is empty, 2.50 Å from the C and 1.84 Å from the Ga. Those two atoms are 3.59 Å apart.", "Ga_Si–v_Si(-1) has another spin within 0.1 eV, so its spin is undecided.", "Ga_Si–v_Si(-3) has another spin within 0.1 eV, so its spin is undecided.", "Ga_Si–v_Si(-4) has a charge correction of 3.0 eV, so its energy is less sure.", "In r²SCAN, at some Fermi levels, the atoms of Ga_Si–v_Si are lower as another defect of charge +1, which isn't counted. There: One C lies 0.45 Å from a 4-fold site of Si, with 3 C at 1.53 Å. One Ga lies on a 4-fold site of Si, with 3 C at 1.97 to 1.98 Å. A 4-fold site of C is empty, 2.34 Å from the C and 1.85 Å from the Ga. Those two atoms are 3.47 Å apart.", "v_Si(+1) is metastable: in r²SCAN the same atoms are 1.97 eV lower as another defect, which isn't counted and wasn't itself searched. There: One C lies 0.46 Å from a 4-fold site of Si, with 3 C at 1.57 to 1.58 Å. A 4-fold site of C is empty, 2.35 Å from the C. Its largest moments, in μB, are 0.59 on C.", "v_Si(0) has another spin within 0.1 eV, so its spin is undecided.", "v_Si(-4) has a charge correction of 3.2 eV, so its energy is less sure.", "In r²SCAN, at some Fermi levels, the atoms of v_Si are lower as another defect of charge +2, which isn't counted. There: One C lies 0.48 Å from a 4-fold site of Si, with 3 C at 1.53 to 1.54 Å. A 4-fold site of C is empty, 2.36 Å from the C.", "v_Si(+3) has a state in which atoms of the host have joined or left their sites to take the further holes, which isn't counted. It would lie under the less positive charges for a Fermi level below 0.23 eV."]}, "run_times": ["search of many r²SCAN relaxations, four at a time, in the small cell, 14 runs (95 to 96 atoms): 629 to 1,639 s each on 16 vCPUs (AMD EPYC).", "r²SCAN relaxation, in the main cell, 106 runs: 28 to 191 s each on 8 vCPUs (AMD EPYC).", "HSE06 band edges, in the primitive cell (8 atoms): 8 s on 32 vCPUs (AMD EPYC).", "r²SCAN band edges, in the primitive cell, 2 runs (8 atoms): 6 to 10 s each on 32 vCPUs (AMD EPYC).", "HSE06 relaxation, in the main cell, 28 runs: 5 to 13 s each on one H100.", "r²SCAN single point, in the main cell on 2×2×2 k-points, 42 runs: 31 to 144 s each on 16 vCPUs (AMD EPYC, Intel Xeon).", "r²SCAN single point, in the main cell, 20 runs: 22 to 82 s each on 8 vCPUs (AMD EPYC).", "r²SCAN relaxation, in the large cell: 31 s on 32 vCPUs (AMD EPYC).", "r²SCAN relaxation, in the large cell, 6 runs: 5 to 6 s each on one H100."]}